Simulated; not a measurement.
{"formula": "Ba3IrO7", "space_group": "P4/mbm", "property": "shifts of the vibrations at Γ with pressure", "method": {"name": "harmonic modes at Γ, from force constants by displacements in r²SCAN, in cells with 2% less and more volume, with the shape and atoms relaxed, in the same magnetic order", "program": "The DFT code, with our own scripts for the modes and their slopes", "known_error": "In our only test on a metal, Sb, the slope was nearly twice the measured one, while in 14 insulators without moments, half of 62 measured slopes, all under 10 cm⁻¹ per GPa, were met within 0.4."}, "notes": ["A Grüneisen parameter is −d ln ν/d ln V, and a slope is that times the frequency over the bulk modulus, both at zero pressure and 0 K.", "A line whose frequency is imaginary or zero is given no shift.", "Under 50 cm⁻¹ neither a Grüneisen parameter nor a slope counts as a value, since a small error in the forces can change them much.", "In our tests, two codes' Grüneisen parameters differed by up to 0.15 for lines above 170 cm⁻¹, and mostly by up to 0.4 for those from 90 to 150, and none under 90 was compared. For a line near 90 cm⁻¹ that pressure softens fast, they were −5.9 and −4.4.", "In our tests on 20 non-magnetic metals in r²SCAN, 1.5 times the k-points along each axis changed the highest line's Grüneisen parameter by 3% or less in 18, and by 10 and 14% in the other two.", "A negative frequency is an imaginary one.", "The k-points can move a metal's low modes far: in our tests a denser mesh raised one by half in one metal, and made a large imaginary one real in another.", "The values leave out spin–orbit coupling.", "The remaining notes are on the crystal's structure and ground state.", "Without a U, r²SCAN can turn an insulating oxide or halide with moments into a metal.", "The magnetic orders were compared without spin–orbit coupling, which is strong on Ir, and can change which is lowest.", "r²SCAN can give a metal moments that are too large, or that the real one lacks, and can choose the wrong order."], "caution": "Some of these results are doubtful; see the notes after them.", "values": {"highest_mode_slope_cm-1_per_GPa": 4.4, "highest_mode_gruneisen_parameter": 0.49, "least_gruneisen_parameter_of_modes_from_50_cm-1": -0.02, "modes": [{"frequency_cm-1": -31, "symmetry": "A2g", "allowed_in": "neither Raman nor infrared", "gruneisen_parameter": null, "slope_cm-1_per_GPa": null, "kinetic_energy_and_motion": "O 94%; turns IrO₆ groups"}, {"frequency_cm-1": 36, "symmetry": "Eu", "allowed_in": "infrared", "gruneisen_parameter": null, "slope_cm-1_per_GPa": null, "kinetic_energy_and_motion": "Ba 67%, Ir 19%"}, {"frequency_cm-1": 47, "symmetry": "Eu", "allowed_in": "infrared", "gruneisen_parameter": null, "slope_cm-1_per_GPa": null, "kinetic_energy_and_motion": "Ba 94%"}, {"frequency_cm-1": 48, "symmetry": "B1g", "allowed_in": "Raman", "gruneisen_parameter": null, "slope_cm-1_per_GPa": null, "kinetic_energy_and_motion": "Ba 78%, O 22%"}, {"frequency_cm-1": 60, "symmetry": "A1u", "allowed_in": "neither Raman nor infrared", "gruneisen_parameter": 8.5, "slope_cm-1_per_GPa": 6.2, "kinetic_energy_and_motion": "Ba 88%"}, {"frequency_cm-1": 62, "symmetry": "A2u", "allowed_in": "infrared", "gruneisen_parameter": 10.0, "slope_cm-1_per_GPa": 7.6, "kinetic_energy_and_motion": "Ba 68%, O 27%"}, {"frequency_cm-1": 86, "symmetry": "B1u", "allowed_in": "neither Raman nor infrared", "gruneisen_parameter": 1.6, "slope_cm-1_per_GPa": 1.7, "kinetic_energy_and_motion": "Ba 58%, Ir 29%"}, {"frequency_cm-1": 88, "symmetry": "Eu", "allowed_in": "infrared", "gruneisen_parameter": 4.8, "slope_cm-1_per_GPa": 5.1, "kinetic_energy_and_motion": "Ir 49%, O 31%, Ba 20%; shifts IrO₆ groups"}, {"frequency_cm-1": 89, "symmetry": "Eg", "allowed_in": "Raman", "gruneisen_parameter": 2.6, "slope_cm-1_per_GPa": 2.8, "kinetic_energy_and_motion": "O 100%; turns IrO₆ groups"}, {"frequency_cm-1": 92, "symmetry": "Eu", "allowed_in": "infrared", "gruneisen_parameter": 3.0, "slope_cm-1_per_GPa": 3.4, "kinetic_energy_and_motion": "Ba 86%"}, {"frequency_cm-1": 104, "symmetry": "A2g", "allowed_in": "neither Raman nor infrared", "gruneisen_parameter": 2.8, "slope_cm-1_per_GPa": 3.6, "kinetic_energy_and_motion": "Ba 94%"}, {"frequency_cm-1": 105, "symmetry": "A1u", "allowed_in": "neither Raman nor infrared", "gruneisen_parameter": 2.6, "slope_cm-1_per_GPa": 3.3, "kinetic_energy_and_motion": "O 90%"}, {"frequency_cm-1": 106, "symmetry": "Eg", "allowed_in": "Raman", "gruneisen_parameter": 2.2, "slope_cm-1_per_GPa": 2.8, "kinetic_energy_and_motion": "Ba 98%"}, {"frequency_cm-1": 107, "symmetry": "A2u", "allowed_in": "infrared", "gruneisen_parameter": 2.4, "slope_cm-1_per_GPa": 3.2, "kinetic_energy_and_motion": "O 67%, Ir 21%"}, {"frequency_cm-1": 110, "symmetry": "B1g", "allowed_in": "Raman", "gruneisen_parameter": 4.8, "slope_cm-1_per_GPa": 6.5, "kinetic_energy_and_motion": "O 78%, Ba 22%; turns IrO₆ groups"}, {"frequency_cm-1": 112, "symmetry": "A1g", "allowed_in": "Raman", "gruneisen_parameter": 2.5, "slope_cm-1_per_GPa": 3.4, "kinetic_energy_and_motion": "Ba 100%"}, {"frequency_cm-1": 125, "symmetry": "B1u", "allowed_in": "neither Raman nor infrared", "gruneisen_parameter": 2.5, "slope_cm-1_per_GPa": 3.9, "kinetic_energy_and_motion": "Ba 42%, Ir 38%, O 20%; shifts IrO₆ groups"}, {"frequency_cm-1": 127, "symmetry": "Eu", "allowed_in": "infrared", "gruneisen_parameter": 3.1, "slope_cm-1_per_GPa": 4.9, "kinetic_energy_and_motion": "Ba 67%, Ir 18%, O 15%"}, {"frequency_cm-1": 134, "symmetry": "B2g", "allowed_in": "Raman", "gruneisen_parameter": 1.4, "slope_cm-1_per_GPa": 2.3, "kinetic_energy_and_motion": "Ba 100%"}, {"frequency_cm-1": 141, "symmetry": "A2u", "allowed_in": "infrared", "gruneisen_parameter": 2.1, "slope_cm-1_per_GPa": 3.7, "kinetic_energy_and_motion": "Ba 61%, O 32%"}, {"frequency_cm-1": 163, "symmetry": "Eg", "allowed_in": "Raman", "gruneisen_parameter": 3.0, "slope_cm-1_per_GPa": 6.0, "kinetic_energy_and_motion": "O 98%; turns IrO₆ groups"}, {"frequency_cm-1": 173, "symmetry": "Eu", "allowed_in": "infrared", "gruneisen_parameter": 2.1, "slope_cm-1_per_GPa": 4.5, "kinetic_energy_and_motion": "O 93%"}, {"frequency_cm-1": 196, "symmetry": "B1u", "allowed_in": "neither Raman nor infrared", "gruneisen_parameter": 0.79, "slope_cm-1_per_GPa": 1.9, "kinetic_energy_and_motion": "O 99%; bends IrO₆ groups"}, {"frequency_cm-1": 216, "symmetry": "Eu", "allowed_in": "infrared", "gruneisen_parameter": 1.32, "slope_cm-1_per_GPa": 3.5, "kinetic_energy_and_motion": "O 82%, Ir 17%"}, {"frequency_cm-1": 222, "symmetry": "B2u", "allowed_in": "neither Raman nor infrared", "gruneisen_parameter": 0.79, "slope_cm-1_per_GPa": 2.2, "kinetic_energy_and_motion": "O 100%; bends IrO₆ groups"}, {"frequency_cm-1": 224, "symmetry": "Eu", "allowed_in": "infrared", "gruneisen_parameter": 1.45, "slope_cm-1_per_GPa": 4.0, "kinetic_energy_and_motion": "O 96%; bends IrO₆ groups"}, {"frequency_cm-1": 251, "symmetry": "A1u", "allowed_in": "neither Raman nor infrared", "gruneisen_parameter": 0.85, "slope_cm-1_per_GPa": 2.6, "kinetic_energy_and_motion": "O 98%; bends IrO₆ groups"}, {"frequency_cm-1": 264, "symmetry": "A2u", "allowed_in": "infrared", "gruneisen_parameter": 1.57, "slope_cm-1_per_GPa": 5.1, "kinetic_energy_and_motion": "O 99%; bends IrO₆ groups"}, {"frequency_cm-1": 346, "symmetry": "A2u", "allowed_in": "infrared", "gruneisen_parameter": 0.25, "slope_cm-1_per_GPa": 1.1, "kinetic_energy_and_motion": "O 67%, Ir 31%; bends IrO₆ groups"}, {"frequency_cm-1": 346, "symmetry": "B1u", "allowed_in": "neither Raman nor infrared", "gruneisen_parameter": 0.6, "slope_cm-1_per_GPa": 2.6, "kinetic_energy_and_motion": "O 74%, Ir 26%; bends IrO₆ groups"}, {"frequency_cm-1": 351, "symmetry": "Eu", "allowed_in": "infrared", "gruneisen_parameter": 0.57, "slope_cm-1_per_GPa": 2.4, "kinetic_energy_and_motion": "O 80%, Ir 19%; bends IrO₆ groups"}, {"frequency_cm-1": 383, "symmetry": "B1g", "allowed_in": "Raman", "gruneisen_parameter": 0.33, "slope_cm-1_per_GPa": 1.6, "kinetic_energy_and_motion": "O 100%; bends IrO₆ groups"}, {"frequency_cm-1": 388, "symmetry": "Eu", "allowed_in": "infrared", "gruneisen_parameter": 0.21, "slope_cm-1_per_GPa": 1.0, "kinetic_energy_and_motion": "O 83%, Ir 16%; bends IrO₆ groups"}, {"frequency_cm-1": 399, "symmetry": "Eg", "allowed_in": "Raman", "gruneisen_parameter": 0.19, "slope_cm-1_per_GPa": 0.9, "kinetic_energy_and_motion": "O 100%; bends IrO₆ groups"}, {"frequency_cm-1": 408, "symmetry": "A2g", "allowed_in": "neither Raman nor infrared", "gruneisen_parameter": 0.52, "slope_cm-1_per_GPa": 2.6, "kinetic_energy_and_motion": "O 100%; bends IrO₆ groups"}, {"frequency_cm-1": 434, "symmetry": "B2g", "allowed_in": "Raman", "gruneisen_parameter": -0.02, "slope_cm-1_per_GPa": -0.1, "kinetic_energy_and_motion": "O 100%; bends IrO₆ groups"}, {"frequency_cm-1": 445, "symmetry": "A1g", "allowed_in": "Raman", "gruneisen_parameter": 0.29, "slope_cm-1_per_GPa": 1.6, "kinetic_energy_and_motion": "O 100%; bends IrO₆ groups"}, {"frequency_cm-1": 559, "symmetry": "Eg", "allowed_in": "Raman", "gruneisen_parameter": 0.95, "slope_cm-1_per_GPa": 6.5, "kinetic_energy_and_motion": "O 100%; stretches Ir–O antisymmetrically"}, {"frequency_cm-1": 579, "symmetry": "A1g", "allowed_in": "Raman", "gruneisen_parameter": 0.93, "slope_cm-1_per_GPa": 6.6, "kinetic_energy_and_motion": "O 100%; stretches Ir–O antisymmetrically"}, {"frequency_cm-1": 609, "symmetry": "B2g", "allowed_in": "Raman", "gruneisen_parameter": 0.77, "slope_cm-1_per_GPa": 5.7, "kinetic_energy_and_motion": "O 100%; stretches Ir–O antisymmetrically"}, {"frequency_cm-1": 624, "symmetry": "Eu", "allowed_in": "infrared", "gruneisen_parameter": 0.53, "slope_cm-1_per_GPa": 4.0, "kinetic_energy_and_motion": "O 92%; stretches Ir–O antisymmetrically"}, {"frequency_cm-1": 661, "symmetry": "A2u", "allowed_in": "infrared", "gruneisen_parameter": 0.57, "slope_cm-1_per_GPa": 4.6, "kinetic_energy_and_motion": "O 92%; stretches Ir–O antisymmetrically"}, {"frequency_cm-1": 665, "symmetry": "B1u", "allowed_in": "neither Raman nor infrared", "gruneisen_parameter": 0.59, "slope_cm-1_per_GPa": 4.8, "kinetic_energy_and_motion": "O 94%; stretches Ir–O antisymmetrically"}, {"frequency_cm-1": 672, "symmetry": "B2g", "allowed_in": "Raman", "gruneisen_parameter": 0.45, "slope_cm-1_per_GPa": 3.7, "kinetic_energy_and_motion": "O 100%; stretches Ir–O symmetrically"}, {"frequency_cm-1": 697, "symmetry": "Eu", "allowed_in": "infrared", "gruneisen_parameter": 0.53, "slope_cm-1_per_GPa": 4.5, "kinetic_energy_and_motion": "O 91%; stretches Ir–O antisymmetrically"}, {"frequency_cm-1": 731, "symmetry": "A1g", "allowed_in": "Raman", "gruneisen_parameter": 0.49, "slope_cm-1_per_GPa": 4.4, "kinetic_energy_and_motion": "O 100%; stretches Ir–O symmetrically"}], "bulk_modulus_GPa": 82, "percent_change_of_axes_for_1_percent_of_volume": {"a": 0.42, "c": 0.16}}, "structure": {"cell": {"a": 7.833, "c": 5.663}, "sites": [["Ba", "2a", 0, 0, 0], ["Ba", "4h", 0.1833, 0.6833, 0.5], ["Ir", "2d", 0, 0.5, 0], ["O", "2b", 0, 0, 0.5], ["O", "4g", 0.1701, 0.6701, 0], ["O", "8k", 0.3829, 0.8829, 0.2364]], "relaxed_in": "r²SCAN", "starting_structure": "a calculated one from the Alexandria database"}, "ground_state": {"method": "r²SCAN", "program": "dft", "energy_above_hull_meV_per_atom": 112, "magnetic_order": "ferromagnetic", "kind_of_order_is_decided_in_this_method": false}, "notes_on_the_results": {"notes": ["If it's really a metal, free electrons largely hide the infrared lines.", "The lowest frequency is too near zero to tell whether the crystal would distort, since for such a vibration a real one under 60 cm⁻¹ can't be told from an imaginary one.", "Its harmonic spectrum, by frozen waves, has a mode of 74i cm⁻¹ at M, so the crystal may distort at 0 K, and all of this is for the undistorted structure. r²SCAN can invent an imaginary mode in a magnetic metal: in our test it gave a stable ferromagnet (hcp Co) a large one, in two programs.", "The remaining notes are on the crystal's structure and ground state.", "The magnetic order is undecided, since the lowest states are too close to rank with confidence."]}, "run_times": {"this_property": ["r²SCAN relaxation in a fixed cell, 5 runs (22 atoms, 250 k-points, spin-polarised): from 26 s (1 step) to 47 s (4 steps) on 16 vCPUs (AMD EPYC), summing to 3.0 min.", "r²SCAN finite-difference Γ-point phonons with their ground state, 3 runs (22 atoms, 250 k-points, spin-polarised): 52 to 68 min each on 16 vCPUs (Intel Xeon), summing to 2.9 h.", "Together these used 47 vCPU-hours."]}}